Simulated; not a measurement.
{"fragment": "chain-C6", "formula": "C6", "abbreviations": {"chain-C6": "a chain of bare carbon atoms, C6"}, "face": "CoAl(110)", "about": "Part of a survey of atoms and small clusters of C, B, Si and P, some with N or O, which a precursor or co-reactant might leave in the thermal atomic layer deposition of CoAl on itself. The slab was cut from the crystal at rev-vdW-DF2's lattice (a = 2.839 Å), and is 6.2 Å thick, with its lowest 50% of atoms held and Al and Co outermost. It's the face that NiAl and RhAl have lowest in rev-vdW-DF2, and its surface energy is 5% above that of CoAl's own lowest, (210), at the middle of the film's range of chemical potentials. In rev-vdW-DF2's tests of this slab with Cl, CO and an adatom, a finer k-mesh than the energies' moved an energy of adsorption by up to 0.02 eV (0.8%), a wider cell (where the site was the same) by 0.006 eV (0.3%), and more held layers by 0.04 eV (1.9%), where the percentages are of those energies' mean size. The clean slab has no moment in rev-vdW-DF2, but r²SCAN+rVV10 has a magnetic state that is 41 meV an atom lower, which isn't used.", "method": "Plane-wave PAW DFT. rev-vdW-DF2 made the structures and vibrations, from starts that learned potentials proposed, and r²SCAN+rVV10, optB88-vdW and RPBE are single points on those structures. optB88-vdW is close kin to rev-vdW-DF2, so their agreement shows little, and RPBE has no dispersion, so it binds large fragments too weakly. A star marks what is adsorbed. Each fragment is alone in its cell on a clean face, where a film that grows is crowded and rough. Energies are electronic, with no zero-point energy unless they say so. The slab is Al32Co32, with its lowest 32 atoms held, in a cell of 0.91 nm² by 22.5 Å, with a dipole correction. Its k-mesh is 2×2 shifted for structures and 3×3 shifted for energies, which are extrapolated from a Gaussian smearing of 0.2 eV. Each energy had a search for lower electronic states. rev-vdW-DF2's also tested for a magnet, and the other methods have spin only where it found one. Free molecules and solids were relaxed in rev-vdW-DF2 too, in cells and meshes of their own, and each method has one cutoff for them and the slab. Atoms count as bonded within 1.22 times the sum of their covalent radii plus 0.1 Å, and hollows of different stacking aren't told apart. Wavenumbers are with the slab held still, so by the reduced mass the stretch of a bond to one of its atoms is too low, by up to about half where that atom is much the lighter.", "search": "The learned potential PET-MAD relaxed 112 starts, which were made by docking it at random sites. It then tried 96 changes to the lowest. Another learned potential relaxed 144 more starts. DFT relaxed 4 of the proposed structures.", "known_errors": ["Against 9 binding energies of H, O and small molecules on Ru, Rh and Ir, derived from measurements, the mean absolute error was 0.33 eV (29% of the mean size) in rev-vdW-DF2, 0.49 (43%) in r²SCAN+rVV10, 0.33 (29%) in optB88-vdW and 0.29 (25%) in RPBE. In rev-vdW-DF2, all of them were too strong. RPBE's error is mostly that of NH₃ and two alkanes, which it binds too weakly or not at all. In rev-vdW-DF2, 7 differences between them of over 0.2 eV (0.61 on average) were 25% off, and 100% had the right sign. So rev-vdW-DF2 missed our pass mark (0.2 eV and 25%, with differences under 50% off and 85% right in sign). Trends between faces are barely tested. No measured case had a halogen, a precursor or a large ligand, or was on Mo or a compound.", "No measured case had B, Si, P, a bare cluster or a C–C scission, and the error in an energy of formation grows with each atom.", "A random 75 early fragments were searched again, about three times as hard and from another seed. In rev-vdW-DF2 that found a state over 0.1 eV lower (3% of a mean formation energy) in 6 of them, by at most 0.8 eV. The larger ones among them had had about 50 to 65 starts on PET-MAD, where later ones have 112."], "first_starts_that_became_something_else_on_PET-MAD": {"ring-C6*": 1}, "formation_energy_eV": {"reaction": "6 CH4(g) → chain-C6* + 12 H2(g)", "rev-vdW-DF2": 9.91, "r²SCAN+rVV10": 10.9, "optB88-vdW": 9.91, "RPBE": 11.52, "range": "1.61 eV, 15% of their mean size (0.99 eV without RPBE)", "signs": "agree"}, "formation_energy_per_atom_eV": {"rev-vdW-DF2": 1.65, "r²SCAN+rVV10": 1.82, "optB88-vdW": 1.65, "RPBE": 1.92}, "in_rev-vdW-DF2": {"bonded": "C to 2 Al and 2 Co (×2); C to 1 Co (×2)", "bonds_to_the_slab_Å": {"C1–Co(s)": [1.83, 2.02], "C1–Al(s)": [2.44, 2.45], "C2–Co(s)": [2.13], "C5–Co(s)": [2.13], "C6–Co(s)": [1.83, 2.02], "C6–Al(s)": [2.44, 2.45]}, "own_bonds_Å": {"C1–C2": 1.32, "C2–C3": 1.32, "C3–C4": 1.27, "C4–C5": 1.32, "C5–C6": 1.32}, "bader_charge_e": -1.86, "bader_charges_e": {"C1": -0.64, "C2": -0.27, "C3": -0.02, "C4": -0.02, "C5": -0.27, "C6": -0.64}, "work_function_eV": {"clean": 5.0, "with_it": 5.21}, "d_band_centre_of_the_bonded_atoms_when_clean_eV": -0.72, "largest_move_of_a_slab_atom_Å": 0.19, "wavenumbers_cm-1": "52 133 217 221 260 283 312 316 323 405 427 439 460 851 1160 1579 1827 1844", "poses_and_their_eV_above_it_on_the_structures_mesh": [["C to 2 Al and 2 Co (×2); C to 1 Co (×2)", 0.0], ["C to 1 Al and 2 Co (×2); C to 1 Co (×4)", 0.03], ["C to 1 Al and 2 Co (×3); C to 1 Co", 0.38], ["C to 1 Al and 2 Co (×2); C to 1 Co; C to 1 Al and 1 Co (×3)", 0.48]], "structure_Å": "C1 0.00 0.00 1.26; C2 0.64 0.91 1.96; C3 1.29 1.83 2.67; C4 2.02 2.87 2.67; C5 2.67 3.78 1.96; C6 3.32 4.70 1.26; Al(s) 1.73 -1.19 -0.01; Al(s) -1.69 1.22 -0.01; Co(s) -0.72 -1.03 -0.07; Co(s) 0.85 1.19 -0.14; Co(s) 2.48 3.50 -0.14; Al(s) 1.60 5.88 -0.01; Al(s) 5.02 3.46 -0.01; Co(s) 4.05 5.71 -0.07"}, "run_times": ["a search for a fragment's poses with the learned potential PET-MAD (70 atoms): 521 s on 16 vCPUs (Intel Xeon).", "relaxations with a learned potential, and not DFT (70 atoms): 20 s on one shared H100.", "rev-vdW-DF2 relaxation of a slab, 5 runs (64 to 70 atoms): 17 to 90 s each on 16 vCPUs (AMD EPYC, Intel Xeon).", "rev-vdW-DF2 single point on a slab, with a search for lower electronic states, 4 runs (64 to 70 atoms): 11 to 589 s each on 16 vCPUs (AMD EPYC).", "r²SCAN+rVV10 single point on a slab, with a search for lower electronic states, 2 runs (64 to 70 atoms): 62 to 191 s each on 16 vCPUs (AMD EPYC, Intel Xeon).", "optB88-vdW single point on a slab, with a search for lower electronic states, 2 runs (64 to 70 atoms): 23 to 94 s each on 16 vCPUs (AMD EPYC, Intel Xeon).", "RPBE single point on a slab, with a search for lower electronic states, 2 runs (64 to 70 atoms): 15 to 23 s each on 16 vCPUs (AMD EPYC).", "rev-vdW-DF2 force constants of an adsorbate by finite differences in the DFT code (70 atoms): 681 s on 16 vCPUs (Intel Xeon)."]}